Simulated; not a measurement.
{"series": "Responses to fields and strains: AlN with n Mg on cation sites and n Ti on cation sites, in a cell of 48 formula units, as a film at +2% strain", "what_changes": "the number n", "about": "These values are gathered from the members' own records, and the series may have further members that aren't given here. A pair of members is compared in the methods that have both. The methods disagree on it if two put it in opposite orders, each by more than any stated margin, and it's otherwise too close to tell if one is within that margin. Signs are counted likewise. A percentage is null where the mean size is within the margin. Agreement between methods doesn't show that they're right.", "quantities": [{"quantity": "the wurtzite phase's static permittivity along c", "methods_and_checks": ["DFT, for one domain at 0 K, from structures that the learned potential PET-MAD proposed. Each functional has its own relaxations. Against measurements, the static permittivity of stress-free cells in r²SCAN+rVV10 had errors of −35 to +15% (9 values) in AlN and its alloys."], "members": [{"member": "n = 0 (Al48N48)", "r²SCAN+rVV10": 9.54, "r²SCAN": 9.54, "PBEsol": 10.27, "LDA": 9.99}, {"member": "n = 4 (Al40Mg4Ti4N48)", "r²SCAN+rVV10": 11.71, "r²SCAN": 11.7, "PBEsol": 12.73, "LDA": 12.46}, {"member": "n = 8 (Al32Mg8Ti8N48)", "r²SCAN+rVV10": 12.84, "r²SCAN": 12.79, "PBEsol": 14.0, "LDA": 13.85}], "agreement": {"margin": 0.05, "all methods": {"on_each_member's_sign": {"agree": 3, "disagree": 0}, "on_each_pair's_order": {"agree": 3, "disagree": 0}}, "r²SCAN against r²SCAN+rVV10": {"on_each_member's_sign": {"agree": 3, "disagree": 0}, "on_each_pair's_order": {"agree": 3, "disagree": 0}, "mean_difference": -0.02, "mean_absolute_difference_as_percent_of_the_mean_size": 0.2, "mean_absolute_difference_in_changes_between_members_as_percent_of_their_mean_size": 1.5}, "PBEsol against r²SCAN+rVV10": {"on_each_member's_sign": {"agree": 3, "disagree": 0}, "on_each_pair's_order": {"agree": 3, "disagree": 0}, "mean_difference": 0.97, "mean_absolute_difference_as_percent_of_the_mean_size": 8.5, "mean_absolute_difference_in_changes_between_members_as_percent_of_their_mean_size": 13.0}, "LDA against r²SCAN+rVV10": {"on_each_member's_sign": {"agree": 3, "disagree": 0}, "on_each_pair's_order": {"agree": 3, "disagree": 0}, "mean_difference": 0.737, "mean_absolute_difference_as_percent_of_the_mean_size": 6.5, "mean_absolute_difference_in_changes_between_members_as_percent_of_their_mean_size": 17.0}}}, {"quantity": "the wurtzite phase's e33, in C/m²", "methods_and_checks": ["DFT, for one domain at 0 K, from structures that the learned potential PET-MAD proposed. Each functional has its own relaxations. Against measurements, the constants e of stress-free cells in r²SCAN+rVV10 had errors of −13 to +24% (14 values) in AlN and its alloys."], "members": [{"member": "n = 0 (Al48N48)", "r²SCAN+rVV10": 1.9, "r²SCAN": 1.85, "PBEsol": 2.0, "LDA": 2.07}, {"member": "n = 4 (Al40Mg4Ti4N48)", "r²SCAN+rVV10": 2.37, "r²SCAN": 2.29, "PBEsol": 2.51, "LDA": 2.62}, {"member": "n = 8 (Al32Mg8Ti8N48)", "r²SCAN+rVV10": 2.63, "r²SCAN": 2.51, "PBEsol": 2.78, "LDA": 2.99}], "agreement": {"margin": 0.015, "all methods": {"on_each_member's_sign": {"agree": 3, "disagree": 0}, "on_each_pair's_order": {"agree": 3, "disagree": 0}}, "r²SCAN against r²SCAN+rVV10": {"on_each_member's_sign": {"agree": 3, "disagree": 0}, "on_each_pair's_order": {"agree": 3, "disagree": 0}, "mean_difference": -0.0833, "mean_absolute_difference_as_percent_of_the_mean_size": 3.6, "mean_absolute_difference_in_changes_between_members_as_percent_of_their_mean_size": 9.6}, "PBEsol against r²SCAN+rVV10": {"on_each_member's_sign": {"agree": 3, "disagree": 0}, "on_each_pair's_order": {"agree": 3, "disagree": 0}, "mean_difference": 0.13, "mean_absolute_difference_as_percent_of_the_mean_size": 5.7, "mean_absolute_difference_in_changes_between_members_as_percent_of_their_mean_size": 6.8}, "LDA against r²SCAN+rVV10": {"on_each_member's_sign": {"agree": 3, "disagree": 0}, "on_each_pair's_order": {"agree": 3, "disagree": 0}, "mean_difference": 0.26, "mean_absolute_difference_as_percent_of_the_mean_size": 11.3, "mean_absolute_difference_in_changes_between_members_as_percent_of_their_mean_size": 26.0}}}, {"quantity": "the wurtzite phase's d33 with its plane clamped, in pm/V", "methods_and_checks": ["DFT, for one domain at 0 K, from structures that the learned potential PET-MAD proposed. Each functional has its own relaxations. Against measurements, the constants d of stress-free cells in r²SCAN+rVV10 had errors of −22 to +28% (9 values) in AlN and its alloys."], "members": [{"member": "n = 0 (Al48N48)", "r²SCAN+rVV10": 5.85, "r²SCAN": 5.7, "PBEsol": 6.8, "LDA": 6.71}, {"member": "n = 4 (Al40Mg4Ti4N48)", "r²SCAN+rVV10": 9.41, "r²SCAN": 9.03, "PBEsol": 11.19, "LDA": 11.29}, {"member": "n = 8 (Al32Mg8Ti8N48)", "r²SCAN+rVV10": 13.65, "r²SCAN": 12.74, "PBEsol": 16.53, "LDA": 17.87}], "agreement": {"margin": 0.05, "all methods": {"on_each_member's_sign": {"agree": 3, "disagree": 0}, "on_each_pair's_order": {"agree": 3, "disagree": 0}}, "r²SCAN against r²SCAN+rVV10": {"on_each_member's_sign": {"agree": 3, "disagree": 0}, "on_each_pair's_order": {"agree": 3, "disagree": 0}, "mean_difference": -0.48, "mean_absolute_difference_as_percent_of_the_mean_size": 5.0, "mean_absolute_difference_in_changes_between_members_as_percent_of_their_mean_size": 9.7}, "PBEsol against r²SCAN+rVV10": {"on_each_member's_sign": {"agree": 3, "disagree": 0}, "on_each_pair's_order": {"agree": 3, "disagree": 0}, "mean_difference": 1.87, "mean_absolute_difference_as_percent_of_the_mean_size": 19.4, "mean_absolute_difference_in_changes_between_members_as_percent_of_their_mean_size": 24.7}, "LDA against r²SCAN+rVV10": {"on_each_member's_sign": {"agree": 3, "disagree": 0}, "on_each_pair's_order": {"agree": 3, "disagree": 0}, "mean_difference": 2.32, "mean_absolute_difference_as_percent_of_the_mean_size": 24.1, "mean_absolute_difference_in_changes_between_members_as_percent_of_their_mean_size": 43.1}}}, {"quantity": "the wurtzite phase's thickness coupling kt², in %", "methods_and_checks": ["DFT, for one domain at 0 K, from structures that the learned potential PET-MAD proposed. Each functional has its own relaxations. Against measurements, the coupling of stress-free cells in r²SCAN+rVV10 had errors of −4 to +94% (7 values) in AlN and its alloys."], "members": [{"member": "n = 0 (Al48N48)", "r²SCAN+rVV10": 11.6, "r²SCAN": 11.1, "PBEsol": 13.0, "LDA": 13.6}, {"member": "n = 4 (Al40Mg4Ti4N48)", "r²SCAN+rVV10": 17.7, "r²SCAN": 16.7, "PBEsol": 20.0, "LDA": 21.1}, {"member": "n = 8 (Al32Mg8Ti8N48)", "r²SCAN+rVV10": 24.0, "r²SCAN": 22.0, "PBEsol": 27.1, "LDA": 30.3}], "agreement": {"margin": 0.15, "all methods": {"on_each_member's_sign": {"agree": 3, "disagree": 0}, "on_each_pair's_order": {"agree": 3, "disagree": 0}}, "r²SCAN against r²SCAN+rVV10": {"on_each_member's_sign": {"agree": 3, "disagree": 0}, "on_each_pair's_order": {"agree": 3, "disagree": 0}, "mean_difference": -1.17, "mean_absolute_difference_as_percent_of_the_mean_size": 6.6, "mean_absolute_difference_in_changes_between_members_as_percent_of_their_mean_size": 12.1}, "PBEsol against r²SCAN+rVV10": {"on_each_member's_sign": {"agree": 3, "disagree": 0}, "on_each_pair's_order": {"agree": 3, "disagree": 0}, "mean_difference": 2.27, "mean_absolute_difference_as_percent_of_the_mean_size": 12.8, "mean_absolute_difference_in_changes_between_members_as_percent_of_their_mean_size": 13.7}, "LDA against r²SCAN+rVV10": {"on_each_member's_sign": {"agree": 3, "disagree": 0}, "on_each_pair's_order": {"agree": 3, "disagree": 0}, "mean_difference": 3.9, "mean_absolute_difference_as_percent_of_the_mean_size": 22.0, "mean_absolute_difference_in_changes_between_members_as_percent_of_their_mean_size": 34.7}}}, {"quantity": "the wurtzite phase's C33, in GPa", "methods_and_checks": ["DFT, for one domain at 0 K, from structures that the learned potential PET-MAD proposed. Each functional has its own relaxations. Against measurements, the stiffness of stress-free cells in r²SCAN+rVV10 had errors of −16 to +14% (19 values) in AlN and its alloys."], "members": [{"member": "n = 0 (Al48N48)", "r²SCAN+rVV10": 324.0, "r²SCAN": 325.0, "PBEsol": 295.0, "LDA": 308.0}, {"member": "n = 4 (Al40Mg4Ti4N48)", "r²SCAN+rVV10": 252.0, "r²SCAN": 254.0, "PBEsol": 225.0, "LDA": 232.0}, {"member": "n = 8 (Al32Mg8Ti8N48)", "r²SCAN+rVV10": 192.0, "r²SCAN": 197.0, "PBEsol": 168.0, "LDA": 167.0}], "agreement": {"margin": 1.5, "all methods": {"on_each_member's_sign": {"agree": 3, "disagree": 0}, "on_each_pair's_order": {"agree": 3, "disagree": 0}}, "r²SCAN against r²SCAN+rVV10": {"on_each_member's_sign": {"agree": 3, "disagree": 0}, "on_each_pair's_order": {"agree": 3, "disagree": 0}, "mean_difference": 2.67, "mean_absolute_difference_as_percent_of_the_mean_size": 1.0, "mean_absolute_difference_in_changes_between_members_as_percent_of_their_mean_size": 3.0}, "PBEsol against r²SCAN+rVV10": {"on_each_member's_sign": {"agree": 3, "disagree": 0}, "on_each_pair's_order": {"agree": 3, "disagree": 0}, "mean_difference": -26.7, "mean_absolute_difference_as_percent_of_the_mean_size": 10.4, "mean_absolute_difference_in_changes_between_members_as_percent_of_their_mean_size": 3.8}, "LDA against r²SCAN+rVV10": {"on_each_member's_sign": {"agree": 3, "disagree": 0}, "on_each_pair's_order": {"agree": 3, "disagree": 0}, "mean_difference": -20.3, "mean_absolute_difference_as_percent_of_the_mean_size": 7.9, "mean_absolute_difference_in_changes_between_members_as_percent_of_their_mean_size": 6.8}}}]}